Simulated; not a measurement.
{"formula": "DyOF", "space_group": "R-3m", "property": "point defect", "of": {"defect": "S on F's site"}, "method": {"name": "HSE06 supercell at one k-point, with the atoms held where r²SCAN left them after a search in PBEsol, and corrected for its size", "program": "VASP 6.6.1, with our DFT code for the band gap and the permittivities, and pydefect 0.10.1 for the correction"}, "notes": ["Charges from +3 to −1 were calculated, in a supercell of 66 atoms whose images lie 10.0 Å apart. There, at one mean-value k-point, away from Γ, VASP relaxed 19 defect structures with PBEsol, and then, with r²SCAN, the best at each charge that the defect held. A relaxation stops, often at its first step in the second functional, once it is predicted to gain under 4 meV more in the first or 8 meV in the second, and that gain is counted. One that runs out of steps may have up to 50 meV left. The size correction (after Kumagai and Oba) uses a static permittivity of 11.8 to 12.5 by axis.", "The remaining notes are on the crystal's structure and ground state.", "Dy is calculated as trivalent, with its 4f electrons held in the core, so their moment and levels are left out. Its PAW file is pslibrary's, regenerated with an added f projector that was set by agreement with VASP.", "The gap in r²SCAN is usually too narrow, but the 4f levels that are left out, above all Pr's and Tb's, can really lie inside a wide gap, and make the real one narrower still."], "caution": "Some of these results are doubtful; see the notes after them.", "values": {"host_band_gap_eV": 6.66, "stable_charges": [3, 1, -1], "further_charges_may_be_stable": true, "transition_levels": [{"charges": "+3/+1", "above_valence_band_eV": 1.94, "below_conduction_band_eV": 4.73}, {"charges": "+1/-1", "above_valence_band_eV": 2.44, "below_conduction_band_eV": 4.22}]}, "structure": {"cell": {"a": 3.789, "c": 18.845}, "sites": [["Dy", "6c", 0, 0, 0.2417], ["O", "6c", 0, 0, 0.1213], ["F", "6c", 0, 0, 0.3696]], "relaxed_in": "r²SCAN", "starting_structure": "a calculated one from the Materials Project"}, "ground_state": {"method": "r²SCAN", "program": "our DFT code", "energy_above_hull_meV_per_atom": 0, "magnetic_order_without_4f_moments": "none"}, "notes_on_the_results": {"notes": ["VASP then ran HSE06 on five of the defect's structures and on the perfect cell, with the atoms held. Those are the states that were stable in r²SCAN or might become so, and the hybrid hasn't tested any other charge. The valence-band top is the perfect cell's highest level, moved by r²SCAN's step from its k-point to the true top, and the gap of 6.7 eV is HSE06's by our DFT code. The 4f electrons of Dy are held in the core, so any band edge, level or trapping that they would bring is left out.", "As the Fermi level rises through the gap, the defect's charge goes from +3 to +1, then −1. (+3/+1) lies 1.94 eV above the valence-band top and 4.73 eV below the conduction-band bottom. It takes more than one electron at once (negative U), and there the charge +2 lies 0.59 eV higher. (+1/−1) lies 2.44 eV above the valence-band top and 4.22 eV below the conduction-band bottom. It takes more than one electron at once (negative U), and there the charge 0 lies 0.32 eV higher.", "Counting from the valence-band top, the study from r²SCAN's energies, in the same gap, has (+3/+1) at 1.78 eV; (+1/−1) at 2.39 eV.", "At a charge of −1, it has 4 Dy at 2.48 to 2.55 Å, 3 F at 2.74 Å and 3 O at 2.88 to 2.91 Å, where F had 4 Dy at 2.42 Å, 3 F at 2.58 Å and 3 O at 2.71 Å. At a charge of +1, it has 1 O at 1.72 Å, 2 Dy at 2.54 Å and 2 F at 2.54 to 2.57 Å, where F had 4 Dy at 2.42 Å, 3 F at 2.58 Å and 3 O at 2.71 Å (of which 2 Dy are now 3.02 to 4.12 Å away, 2 O are now 3.69 Å away and 1 F is now 3.83 Å away), and lies 1.7 Å off the site. At a charge of +3, it has 2 O at 1.63 Å, 1 Dy at 2.57 Å and 2 F at 2.76 Å, where F had 4 Dy at 2.42 Å, 3 F at 2.58 Å and 3 O at 2.71 Å (of which 3 Dy are now 2.68 to 2.82 Å away, 1 O is now 2.93 Å away and 1 F is now 2.78 Å away), and lies 0.4 Å off the site, and 2 O atoms have moved 0.7 to 1.0 Å towards the defect's site.", "At a charge of +1, HSE06 leaves a force of 0.8 eV/Å, net of any in the perfect cell, on an atom, so that state might gain up to some tenths of an eV by relaxing.", "No charge more positive than +3 was calculated, though it may reach one, so a level may be missing. Only the nearest neighbours are listed, so longer bonds may be left out.", "HSE06 often makes so wide a gap too narrow, by a few tenths of an eV or, in the widest, by over 2 eV, so levels may lie further from one edge or both than is given, and one just inside the true gap may be missed."], "on_the_method": {"known_error": "Only two deep acceptors' levels were checked, which were 0.06 and 0.13 eV deeper than measured."}}, "run_times": {"this_property": ["Our DFT code, r²SCAN single point (6 atoms, 108 k-points): 5 s on 4 vCPUs (Intel Xeon).", "Our DFT code, HSE06 single point with band energies (6 atoms, 64 k-points, bands at 2 k-points): 18 s on 16 vCPUs (AMD EPYC).", "Our DFT code, r²SCAN single point with band energies (6 atoms, 256 k-points, bands at 4 k-points): 9 s on 4 vCPUs (AMD EPYC).", "Our DFT code, r²SCAN DFPT Γ-point phonons, permittivity and Born charges with their ground state (6 atoms, 108 k-points): 36 s on 4 vCPUs (AMD EPYC 9R45).", "pydefect, finite-size charge corrections, 24 runs: 2 to 3 s each on 4 vCPUs (AMD EPYC), summing to 59 s.", "Its runs, timed or not, include those on the perfect crystal, and the semilocal search for the defect's structures."]}}